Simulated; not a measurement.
{"formula": "NbSi", "space_group": "P2_13", "property": "Bader charges", "method": {"name": "r²SCAN, with Bader's analysis of the density", "program": "our DFT code", "known_error": "In our tests on over 100 crystals, our DFT code's and VASP's mean charges of an element differed by 0.01 e in the median, and by about 0.3 e at most, in perchlorates, where our DFT code's match a calculation with all the electrons."}, "notes": ["A Bader charge is not an oxidation state: in a salt it's usually smaller, and in an alloy it also counts how the atoms share the space.", "Our own script averages the atoms' charges, and gives any maximum of the density on a bond between two like atoms of a non-metal or metalloid to those atoms.", "Electrons between the atoms, as in an electride, count as an atom's unless the density has a maximum there."], "values": {"mean_charges_e": {"Nb": 0.85, "Si": -0.85}, "mean_basin_volumes_Å3": {"Nb": 14.7, "Si": 17.3}}, "structure": {"cell": {"a": 5.044}, "sites": [["Nb", "4a", 0.1105, 0.1105, 0.1105], ["Si", "4a", 0.4031, 0.4031, 0.4031]], "relaxed_in": "r²SCAN", "starting_structure": "a guess, made by putting other elements into a known structure and scaling its cell"}, "ground_state": {"method": "r²SCAN", "program": "our DFT code", "energy_above_hull_meV_per_atom": 177, "magnetic_order": "none"}, "notes_on_the_results": {"notes": ["The remaining notes are on the crystal's structure and ground state.", "Another structure of this formula, one from Alexandria in space group Cmcm, lies 136 meV per atom below the crystal."]}, "run_times": {"this_property": ["Our DFT code, r²SCAN single point with Bader charges (8 atoms, 686 k-points): 25 s on 4 vCPUs (AMD EPYC)."]}}